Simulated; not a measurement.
{"formula": "Na(O2)2", "space_group": "P4/mbm", "property": "band gap", "method": {"name": "HSE06, without phonons or spin–orbit coupling", "program": "dft", "known_error": "We have no test on such magnets, and in our tests on 44 magnetic insulators of 3d metals HSE06 missed the measured gap by 0.7 eV on average."}, "notes": ["Whether the gap is direct is judged in the zone of the magnetic cell, which is twice as large as the crystal's primitive cell and folds its bands.", "The remaining notes are on the crystal's structure and ground state.", "r²SCAN can choose the wrong magnetic order, or give one to a crystal that really has none."], "caution": "The crystal's structure or ground state is in some doubt; see the notes after the results.", "structure": {"cell": {"a": 5.586, "c": 4.098}, "sites": [["Na", "2a", 0, 0, 0], ["O", "8k", 0.2139, 0.7139, 0.3467]], "relaxed_in": "r²SCAN", "starting_structure": "a calculated one from the Alexandria database"}, "values": {"band_gap_eV": 1.39, "gap_type": "indirect", "least_direct_gap_eV": 1.45, "sizes_of_the_largest_moments_within_atomic_spheres_μB": {"O": 0.46}}, "ground_state": {"method": "r²SCAN", "program": "dft", "energy_above_hull_meV_per_atom": 0, "band_gap_eV": 0.69, "magnetic_order": "antiferromagnetic"}, "notes_on_the_results": {"notes": ["The remaining notes are on the crystal's structure and ground state.", "In its magnetic order, a distortion strains the crystal by up to 1.8% and shifts atoms by up to 0.09 Å, which is averaged out in the structure that is given."]}, "run_times": {"this_property": ["HSE06 single point with band energies (20 atoms, 36 k-points, bands at 8 k-points, spin-polarised): 41 s on 16 vCPUs (AMD EPYC)."]}}